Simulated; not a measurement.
{"formula": "Ba3In2O5F2", "space_group": "I4/mmm", "property": "orbital make-up of the electronic states", "method": {"name": "r²SCAN, with Löwdin's projections of the states", "program": "our DFT code", "known_error": "In our tests on 61 crystals, our DFT code and VASP agreed within 0.05 eV on a centre and 1 point on a share nine times in ten, but another choice of orbitals often changes a share by 10 to 60% of itself, and typically moves a centre by 0.1 eV, or by 0.3 for an early metal's d and 0.7 for a metal's p."}, "notes": ["Our DFT code projects the states on free atoms' orbitals, made orthogonal by Löwdin's method, and our own script averages over energy, so counts and shares are approximate.", "A shell's centre is the mean energy of the middle 80% of its filled states, over all its element's atoms, and its marks are the means around their 10% and 90% points. Its count includes its share of the bonds, so a formally empty shell has one too.", "What a shell has below the lowest energy that is counted, as in the 2s bands of N, O and F, is left out, so its count can be short.", "Energies are from the valence-band top, and states are counted down to −12 eV, or −17 for Ba 5p and In 5s. A shell may have gaps between its marks, so its centre is a mean and needn't be a level. Weight in a distant band can pull a mark far out, and the centre too.", "The shares of the highest filled and the lowest empty state are means over any states that are degenerate with them. Those within 0.3 eV can differ, since a flatter band nearby can outweigh that state.", "The empty d shell of Ba is projected on for the shares, and not for the counts.", "The d shell of Ba is wide enough to take in part of the neighbours' states, so its weight in the filled states can be too high.", "These states are calculated without spin–orbit coupling, which would split Ba 5p and In 5p.", "The remaining notes are on the crystal's structure and ground state.", "The gap of an oxide of Zn, Cd, In or tetravalent Sn in r²SCAN is often half the real one."], "caution": "Some of these results are doubtful; see the notes after them.", "structure": {"cell": {"a": 4.2, "c": 22.723}, "sites": [["Ba", "2a", 0, 0, 0], ["Ba", "4e", 0, 0, 0.1765], ["In", "4e", 0, 0, 0.4081], ["O", "2b", 0, 0, 0.5], ["O", "8g", 0, 0.5, 0.1039], ["F", "4e", 0, 0, 0.2961]], "relaxed_in": "r²SCAN", "starting_structure": "a calculated one from the Materials Project"}, "values": {"filled_shells": {"Ba 5p": {"electrons_per_atom": 5.9, "centre_eV": -11.35, "lower_mark_eV": -11.7, "upper_mark_eV": -10.7}, "In 5s": {"electrons_per_atom": 0.5, "centre_eV": -5.3, "lower_mark_eV": -6.9, "upper_mark_eV": -3.3}, "In 5p": {"electrons_per_atom": 0.7, "centre_eV": -3.25, "lower_mark_eV": -6.4, "upper_mark_eV": -1.6}, "O 2p": {"electrons_per_atom": 5.2, "centre_eV": -1.74, "lower_mark_eV": -4.2, "upper_mark_eV": -0.9}, "F 2p": {"electrons_per_atom": 5.8, "centre_eV": -4.21, "lower_mark_eV": -4.8, "upper_mark_eV": -3.7}}, "shares_within_0.3_eV_of_the_valence_band_top_percent": {"O 2p": 91, "In 5p": 1, "the rest": 8}, "shares_within_0.3_eV_of_the_conduction_band_bottom_percent": {"In 5s": 42, "Ba 5d": 4, "O 2p": 3, "F 2p": 3, "In 5p": 1, "the rest": 47}, "shares_of_the_highest_filled_state_percent": {"O 2p": 92, "the rest": 8}, "shares_of_the_lowest_empty_state_percent": {"In 5s": 40, "F 2p": 2, "Ba 5d": 1, "In 5p": 1, "the rest": 55}}, "ground_state": {"method": "r²SCAN", "program": "our DFT code", "energy_above_hull_meV_per_atom": 10, "magnetic_order": "none"}, "notes_on_the_results": {"notes": ["The highest energy at which Ba 5p holds most of the states is −10.91 eV, and the next band begins 4.05 eV above that.", "The rest of the states lies in shells that aren't named, such as most elements' outer s, or in no orbital, as between the atoms. At the conduction-band bottom it is so large that the named shells are a poor description. Most metals' empty p shells aren't projected on, so their neighbours' counts and shares take in part of that weight."]}, "run_times": {"this_property": ["Our DFT code, r²SCAN single point with density of states, 2 runs (12 atoms, 6×6×6 k-mesh, 14×14×14 k-mesh for the density of states): 13 to 20 s each on 16 vCPUs (AMD EPYC).", "Of these, the runs added for the analysis of the shells used 3.5 vCPU-minutes.", "Of these, the runs added for the analysis of the band edges used 5.3 vCPU-minutes."]}}